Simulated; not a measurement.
{"formula": "Sr3Cu2Fe2O5Se2", "space_group": "I4/mmm", "property": "Raman spectrum", "method": {"name": "harmonic modes at Γ, from force constants by displacements in r²SCAN", "program": "The DFT code, with our own scripts for the modes and their symmetries", "known_error": "In our tests on 11 magnets with a gap, ten of them with a U, half of 62 measured Raman lines were met within 1.2%, and nine in ten within 3.8%."}, "notes": ["Only a few kinds of bond are examined in naming a mode's motion, so it may also stretch others.", "The magnetic order has less symmetry than the atoms, and the modes are averaged over its domains, so any splitting that it causes is left out.", "Scattering by magnons is left out.", "The remaining notes are on the crystal's structure and ground state.", "r²SCAN can choose the wrong magnetic order, or give one to a crystal that really has none."], "caution": "The crystal's structure or ground state is in some doubt; see the notes after the results.", "structure": {"cell": {"a": 3.943, "c": 27.14}, "sites": [["Sr", "2a", 0, 0, 0], ["Sr", "4e", 0, 0, 0.1367], ["Cu", "4d", 0, 0.5, 0.25], ["Fe", "4e", 0, 0, 0.4311], ["O", "2b", 0, 0, 0.5], ["O", "8g", 0, 0.5, 0.0783], ["Se", "4e", 0, 0, 0.3064]], "relaxed_in": "r²SCAN", "starting_structure": "a calculated one from the Materials Project"}, "values": {"lines_allowed_by_symmetry": 12, "strongest_line_cm-1": null, "strongest_line_percent_of_area": null, "strongest_line_efficiency_1e-9_per_cm_per_sr": null, "total_efficiency_1e-9_per_cm_per_sr": null, "lines": [{"frequency_cm-1": 52, "symmetry": "Eg", "kinetic_energy_and_motion": "Cu 44%, Se 32%, Sr 18%"}, {"frequency_cm-1": 92, "symmetry": "Eg", "kinetic_energy_and_motion": "Sr 44%, Cu 29%, Fe 15%"}, {"frequency_cm-1": 102, "symmetry": "B1g", "kinetic_energy_and_motion": "Cu 100%"}, {"frequency_cm-1": 130, "symmetry": "A1g", "kinetic_energy_and_motion": "Sr 70%, Se 17%"}, {"frequency_cm-1": 165, "symmetry": "Eg", "kinetic_energy_and_motion": "Se 48%, Fe 24%, Cu 23%"}, {"frequency_cm-1": 182, "symmetry": "Eg", "kinetic_energy_and_motion": "Fe 39%, Sr 33%, Se 19%"}, {"frequency_cm-1": 187, "symmetry": "A1g", "kinetic_energy_and_motion": "Se 83%"}, {"frequency_cm-1": 245, "symmetry": "B1g", "kinetic_energy_and_motion": "O 100%"}, {"frequency_cm-1": 266, "symmetry": "A1g", "kinetic_energy_and_motion": "Fe 66%, O 20%"}, {"frequency_cm-1": 275, "symmetry": "Eg", "kinetic_energy_and_motion": "O 79%, Fe 17%; stretches Fe–O"}, {"frequency_cm-1": 457, "symmetry": "A1g", "kinetic_energy_and_motion": "O 68%, Fe 29%"}, {"frequency_cm-1": 504, "symmetry": "Eg", "kinetic_energy_and_motion": "O 98%; stretches Fe–O"}], "optical_modes_by_where_symmetry_allows_them": {"Raman": "4A1g + 2B1g + 6Eg", "infrared": "6A2u + 7Eu", "neither Raman nor infrared": "B2u"}}, "ground_state": {"method": "r²SCAN", "program": "dft", "energy_above_hull_meV_per_atom": 0, "magnetic_order": "antiferromagnetic"}, "notes_on_the_results": {"notes": ["The lines' areas aren't calculated. The DFT code gives a magnet's only in a GGA, and in PBEsol without a U this one has no gap, or almost none.", "A separate calculation of its harmonic spectrum, by frozen waves, found no imaginary mode at its own wavevectors.", "The remaining notes are on the crystal's structure and ground state.", "Without a U, the gap in r²SCAN of a compound with moments on an open d shell can be several times too narrow."]}, "run_times": {"this_property": ["r²SCAN finite-difference Γ-point phonons with their ground state, 2 runs (28 atoms, spin-polarised): 42 min (100 k-points) and 4.7 h (432 k-points) on 16 vCPUs (AMD EPYC).", "PBEsol single point (28 atoms, 20 k-points, spin-polarised): 32 s on 4 vCPUs (AMD EPYC).", "Together these used 87 vCPU-hours."]}}